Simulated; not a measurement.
{"material": "amorphous Ag₅Te₇₀Se₂₅", "family": "infrared chalcogenide glasses", "design": {"base": "Te", "second": "Ag", "second_percent": 5, "third": "Se", "third_percent": 25, "fourth": null, "fourth_percent": 0}, "nominal_atomic_percent": {"Ag": 5.0, "Se": 25.0, "Te": 70.0}, "method": "One cell of this glass, which learned potentials quenched from the melt and DFT then relaxed. One cell's values scatter about the glass's. The melts were cooled under a load, which was chosen to bring six trial glasses near their measured densities. So fast a quench leaves more disorder than a real glass has, and the composition may really crystallise or unmix. VASP then calculated the cells in r²SCAN+rVV10 at one k-point, without spin. A cell counts as relaxed if no force is over 0.15 eV/Å. A learned potential proposes how the ions follow a strain or a field, and directions in which it slides are pinned. That can leave one cell's modulus a fifth too high. The moduli are Voigt's averages, an upper bound. Neighbours are counted within 0.4 Å of the sum of their covalent radii but not across four-membered rings, and their means are over the atoms. The mean bond length averages each kind of bond's median. The formation energy is from the elements' crystals and molecules, whose runs had their own cutoff and k-meshes, with no correction. The electrons' responses are plain r²SCAN's. The spectrum is of independent electrons on a finer mesh, with the empty bands raised by HSE06's shift. Tauc's line is fitted where α is 100,000 to 400,000 per cm. The index is at 1550 nm, from that spectrum alone. The index leaves out the defects' absorption, below the Tauc gap or under 0.25 eV in r²SCAN. A nearly gapless cell's index can be a fifth from the others'.", "check_against_measurements": {"summary": "Against measurements on chalcogenide films and glasses, this method's mean error, and its root-mean-square error in a change, were: density 3% low and 4% (32 cases, and 1 with no value); Young's modulus 14% low and 20% (32 cases); index 7% high and 11% (18 cases); dielectric constant κ 4% high and 24% (8 cases, and 2 with no value); Tauc gap 22% low and 29% (27 cases). Over amorphous materials of all sorts, they were 1% high and 2% for 50 bond lengths, and 1% high and 13% for 53 coordination numbers. Between like materials the Tauc gap did no better than predicting no change. There were too few cases to judge dielectric constant κ. No formation energy or thermal conductivity was compared.", "properties": {"density": {"bar": "met", "least_change_taken_as_resolved": "10%"}, "Young's modulus": {"bar": "missed, with an error in a change of 20%, against a bar of 13% and 44% for predicting no change", "least_change_taken_as_resolved": "22%"}, "refractive index": {"bar": "missed, with an error in a change of 11%, against a bar of 3.5% and 22% for predicting no change", "least_change_taken_as_resolved": "13%"}, "mean bond length": {"bar": "missed, with an error in a change of 2.7% among films, against a bar of 2% and 22% for predicting no change", "least_change_taken_as_resolved": "4%"}, "mean coordination number": {"bar": "missed, with an error in a change of 13% (15% among films), against a bar of 10% and 69% for predicting no change", "least_change_taken_as_resolved": "17%"}}, "failed": {"Tauc gap, between like materials": "an error in a change of 29%, against a bar of 9% and 24% for predicting no change"}}, "atoms_in_the_cell": {"Ag": 6, "Se": 25, "Te": 71}, "density_g_per_cm3": 5.755, "youngs_modulus_gpa": 21.361, "mean_coordination": 2.608, "mean_bond_length_angstrom": 2.774, "formation_energy_ev_per_atom": 0.099, "refractive_index": 4.732, "bulk_modulus_gpa": 15.702, "shear_modulus_gpa": 8.388, "hse06_gap_between_levels_at_gamma_ev": 0.291, "failures": ["It gave no response to a field. Its gap in r²SCAN is under 0.25 eV, which is too narrow for a finite field."], "structure_from_the_learned_potential": {"cubic_cell_side_angstrom": 14.734, "positions_angstrom": {"Ag": [[0.766, 11.691, 8.011], [12.092, 6.047, 1.996], [7.143, 2.337, 3.297], [1.947, 5.903, 11.019], [13.806, 0.875, 9.644], [2.161, 0.025, 14.29]], "Se": [[9.191, 12.323, 6.17], [6.641, 9.076, 0.601], [4.803, 8.327, 9.908], [11.457, 0.634, 3.998], [11.907, 12.295, 2.773], [4.628, 0.549, 0.597], [6.885, 11.064, 4.161], [2.886, 12.193, 5.278], [8.81, 10.165, 9.74], [9.843, 6.191, 8.795], [14.22, 10.901, 14.585], [0.28, 6.401, 7.384], [1.026, 12.53, 11.778], [14.403, 7.394, 1.911], [5.756, 10.404, 12.102], [12.023, 8.613, 7.781], [7.04, 0.427, 9.614], [1.524, 1.632, 1.543], [2.296, 9.671, 11.604], [10.019, 2.142, 9.168], [4.519, 5.236, 11.552], [12.705, 2.203, 0.478], [13.637, 3.249, 6.362], [8.577, 4.742, 3.361], [6.627, 8.786, 4.663]], "Te": [[3.832, 6.911, 2.492], [13.103, 10.085, 2.038], [2.795, 9.268, 3.732], [3.075, 1.721, 10.705], [4.54, 5.541, 5.035], [13.393, 6.855, 11.18], [3.965, 13.641, 2.734], [11.751, 6.164, 13.298], [9.847, 8.239, 13.166], [6.296, 12.714, 10.403], [7.061, 1.522, 11.977], [4.76, 3.892, 9.34], [3.819, 3.318, 13.179], [8.654, 1.47, 5.554], [9.444, 3.84, 14.17], [0.123, 7.045, 4.511], [7.868, 10.841, 13.516], [11.233, 9.163, 10.091], [10.234, 8.239, 1.81], [14.078, 14.665, 5.768], [0.882, 9.29, 9.524], [8.619, 4.939, 10.656], [7.147, 3.405, 7.037], [13.835, 1.213, 2.586], [11.63, 0.566, 7.821], [12.928, 4.808, 9.222], [4.006, 7.879, 14.373], [1.425, 7.591, 13.138], [0.811, 3.555, 9.992], [8.952, 5.56, 6.382], [2.944, 1.531, 5.485], [1.535, 4.145, 6.997], [10.64, 12.755, 8.204], [4.42, 3.053, 3.638], [12.089, 6.427, 5.081], [3.664, 12.432, 9.291], [1.079, 14.423, 7.972], [7.136, 2.572, 0.419], [5.578, 11.271, 1.758], [7.262, 14.195, 3.389], [7.547, 7.023, 12.055], [9.875, 0.499, 12.842], [6.372, 7.311, 8.153], [11.824, 2.752, 10.936], [7.801, 6.824, 1.947], [10.672, 3.691, 1.978], [14.478, 12.306, 4.378], [3.805, 11.499, 13.99], [7.968, 9.569, 7.405], [5.483, 4.9, 0.3], [12.024, 11.576, 13.178], [1.802, 12.511, 1.241], [9.402, 12.725, 11.65], [0.025, 3.899, 3.921], [2.698, 7.264, 8.643], [4.856, 11.726, 6.826], [13.733, 10.343, 6.355], [10.916, 8.842, 4.495], [11.189, 2.956, 5.107], [5.36, 14.005, 13.106], [8.879, 14.441, 1.141], [12.463, 14.331, 14.024], [9.748, 11.827, 1.266], [0.028, 5.317, 0.023], [4.864, 1.184, 7.508], [4.351, 8.431, 5.986], [14.472, 3.273, 12.707], [13.622, 11.672, 10.668], [0.69, 0.386, 12.056], [2.074, 4.147, 1.696], [6.915, 13.948, 6.635]]}}, "structure_relaxed_by_dft": {"cubic_cell_side_angstrom": 14.993, "positions_angstrom": {"Ag": [[1.176, 11.953, 8.151], [12.252, 6.214, 1.543], [7.22, 2.917, 3.295], [2.132, 5.861, 11.096], [14.126, 0.959, 9.924], [2.466, 14.96, 14.424]], "Se": [[9.53, 12.562, 6.287], [6.631, 9.298, 0.79], [4.825, 8.33, 9.961], [11.817, 0.54, 3.979], [11.886, 12.45, 2.708], [4.839, 0.515, 0.985], [6.82, 11.368, 4.384], [2.8, 12.261, 5.798], [8.888, 10.434, 9.806], [10.002, 6.256, 8.833], [14.705, 11.317, 14.853], [0.175, 6.409, 7.541], [0.88, 12.712, 12.096], [14.561, 7.535, 1.912], [5.538, 10.471, 12.48], [12.142, 9.089, 7.764], [7.369, 0.187, 10.018], [1.613, 1.681, 1.422], [2.321, 9.765, 11.807], [10.263, 2.149, 9.55], [4.707, 5.255, 11.671], [13.066, 2.063, 0.497], [13.538, 3.397, 6.187], [8.938, 4.963, 3.277], [6.669, 9.046, 4.653]], "Te": [[3.819, 7.167, 2.482], [13.364, 10.468, 1.867], [2.686, 9.37, 3.956], [3.325, 1.816, 10.88], [4.662, 5.692, 5.021], [13.566, 6.929, 11.2], [3.984, 13.903, 2.917], [11.862, 6.291, 13.261], [9.904, 8.327, 13.152], [6.342, 12.874, 10.891], [7.301, 1.456, 12.328], [5.205, 3.531, 9.733], [3.96, 3.505, 13.434], [9.053, 0.851, 5.916], [9.51, 3.887, 14.346], [14.979, 6.969, 4.414], [7.676, 10.603, 13.842], [11.312, 9.459, 10.094], [10.437, 8.418, 1.669], [14.292, 14.92, 6.033], [1.036, 9.546, 9.631], [8.814, 4.994, 10.708], [7.483, 3.213, 6.746], [14.231, 1.147, 2.663], [11.81, 0.645, 8.049], [13.224, 4.755, 9.42], [3.816, 8.029, 14.59], [1.392, 7.55, 13.179], [0.952, 3.528, 10.104], [9.183, 5.506, 6.456], [3.184, 1.611, 5.63], [1.502, 4.199, 7.281], [10.868, 13.04, 8.388], [4.434, 3.217, 3.676], [12.174, 6.58, 5.16], [3.841, 12.577, 9.634], [1.003, 14.734, 8.232], [7.145, 2.839, 0.402], [5.495, 11.619, 2.031], [7.508, 0.124, 3.583], [7.64, 7.01, 12.107], [10.056, 0.648, 13.14], [6.508, 7.411, 8.281], [12.172, 2.779, 11.221], [8.027, 7.006, 1.839], [10.872, 3.831, 1.854], [14.508, 12.496, 4.69], [3.721, 11.772, 14.406], [8.047, 9.652, 7.53], [5.47, 5.229, 0.237], [12.129, 11.914, 13.261], [1.684, 12.838, 1.286], [9.912, 13.122, 11.908], [14.909, 4.012, 3.923], [2.644, 7.375, 8.687], [4.872, 11.741, 7.118], [14.18, 10.514, 6.647], [11.067, 8.928, 4.35], [11.312, 2.852, 4.95], [5.326, 14.203, 13.597], [9.097, 0.011, 1.221], [12.922, 14.711, 14.33], [9.733, 12.326, 1.245], [14.989, 5.292, 14.927], [5.17, 1.131, 7.519], [4.463, 8.597, 6.01], [14.881, 3.223, 12.993], [13.761, 12.009, 10.886], [0.491, 0.289, 12.528], [2.045, 4.197, 1.675], [7.166, 13.903, 7.026]]}}, "run_times": ["melt and quench on the learned potential PET-MAD-S 1.6 (with VASP's single points, to correct its pressure), 6 runs (98 to 102 atoms): 4,357 to 7,847 s each on 4 vCPUs (AMD EPYC).", "r²SCAN+rVV10 relaxation in VASP, 6 runs (98 to 102 atoms): 1,472 to 2,664 s each on 16 vCPUs (AMD EPYC, Intel Xeon).", "r²SCAN response to a field in VASP (98 atoms): 9,855 s on 16 vCPUs (AMD EPYC).", "a step, with no result: 353 s on 16 vCPUs (AMD EPYC).", "r²SCAN+rVV10 elastic constants in VASP, with no result: 295 s on 16 vCPUs (Intel Xeon).", "HSE06 levels in VASP, 4 runs (98 to 102 atoms): 313 to 437 s each on 16 vCPUs (AMD EPYC).", "r²SCAN optical spectrum in VASP, 4 runs (98 to 102 atoms): 521 to 1,425 s each on 16 vCPUs (AMD EPYC).", "r²SCAN response to a field in VASP, with no result, 3 runs: 130 to 150 s each on 16 vCPUs (AMD EPYC).", "r²SCAN+rVV10 elastic constants in VASP, 5 runs (98 to 102 atoms): 1,248 to 1,903 s each on 16 vCPUs (AMD EPYC)."]}